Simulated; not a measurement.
{"formula": "Ti3TaZn", "space_group": "C2/m", "property": "electric field gradients and quadrupole couplings", "method": {"name": "r²SCAN", "program": "dft", "known_error": "In our tests on 74 crystals, none a known magnet or with a U, 83 quadrupole couplings lay typically 10% from the measured ones, but small ones can be far off, and in four salts with nearly degenerate d orbitals Fe's Mössbauer splittings were mostly 1.6 to 3 times too large."}, "notes": ["The gradients are for atoms at rest. Vzz is the tensor's principal value of largest size. A coupling is the size of eQVzz/h, for the isotope's tabulated quadrupole moment Q (Stone, IAEA, INDC(NDS)-0833, 2021). A site's number counts its element's sites in the structure's order.", "Spin–orbit coupling is left out, which can move the gradients at and beside Ta. In our tests it moved some heavy elements' by next to nothing, and Bi's in Bi₂Se₃ by over half.", "The gradients are those of the magnetic state, whose order, uneven filling of the orbitals or slight distortion can give a site a gradient or an asymmetry that the structure's symmetry forbids. Where it makes a site's atoms differ, the largest is given. An NQR line leaves out the hyperfine field of that order, which would split it.", "The remaining notes are on the crystal's structure and ground state.", "r²SCAN can give a metal moments that are too large, or that the real one lacks, and can choose the wrong order."], "caution": "Some of these results are doubtful; see the notes after them.", "values": {"sites": {"Ti1": {"Vzz_1e21_V_per_m2": 1.8, "asymmetry": 0.11, "isotope": "49Ti", "quadrupole_coupling_size_MHz": 10.8, "highest_NQR_line_MHz": 2.3}, "Ti2": {"Vzz_1e21_V_per_m2": 0.83, "asymmetry": 0.43, "isotope": "49Ti", "quadrupole_coupling_size_MHz": 4.97, "highest_NQR_line_MHz": 1.05}, "Ti3": {"Vzz_1e21_V_per_m2": -0.93, "asymmetry": 0.49, "isotope": "49Ti", "quadrupole_coupling_size_MHz": 5.55, "highest_NQR_line_MHz": 1.16}, "Ta": {"Vzz_1e21_V_per_m2": -10.3, "asymmetry": 0.93, "isotope": "181Ta", "quadrupole_coupling_size_MHz": 787, "highest_NQR_line_MHz": 153}, "Zn": {"Vzz_1e21_V_per_m2": -1.95, "asymmetry": 0.77, "Vzz_axis": "at 68° to its shortest bond (to Zn)", "isotope": "67Zn", "quadrupole_coupling_size_MHz": 5.75, "highest_NQR_line_MHz": 1.58}}}, "structure": {"cell": {"a": 9.922, "b": 4.636, "c": 7.702, "beta": 107.99}, "sites": [["Ti", "4i", 0.048, 0, 0.3468], ["Ti", "4i", 0.2518, 0, 0.758], ["Ti", "4i", 0.4328, 0, 0.1428], ["Ta", "4i", 0.3509, 0, 0.4531], ["Zn", "4i", 0.1358, 0, 0.0507]], "relaxed_in": "r²SCAN", "starting_structure": "a calculated one from the Alexandria database"}, "ground_state": {"method": "r²SCAN", "program": "dft", "energy_above_hull_meV_per_atom": 67, "magnetic_order": "antiferromagnetic"}, "notes_on_the_results": {"notes": ["At Ti1, Ti2, Ti3 and Ta, a coarser mesh of k-points may change the gradient by up to a quarter, or by 0.04 × 10²¹ V/m² where it is small.", "Where the asymmetry is near 1, Vzz's sign and axis say little."]}, "run_times": {"this_property": ["r²SCAN single point with electric field gradients, 2 runs (20 atoms, spin-polarised): 74 s (288 k-points) and 2.4 min (576 k-points) on 16 vCPUs (Intel Xeon)."]}}